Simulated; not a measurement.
{"formula": "RbSb2", "space_group": "C2/m", "property": "surface energy and band edges", "of": {"face": "(2 0 -1)", "termination": "Sb, with Sb at 0.59 Å and Rb at 1.74 Å beneath it as cut"}, "method": {"name": "r²SCAN+rVV10 on a slab, with HSE06 for the band edges that are marked so", "program": "dft", "known_error": "In our tests on ten faces, ionisation energies were on average 0.4 eV off in HSE06 and 0.8 in r²SCAN, and up to 1.1 and 1.7 too low (MgO), and seven faces' affinities 0.3 and 0.4 eV off on average, and up to 0.9 and 1.2; the surface energy is untested."}, "notes": ["The band edges given are the crystal's own.", "The surface stress is rough: in our test on one face of a metal, it went from 0.8 to 1.9 N/m with the mesh and the thickness.", "The cut breaks 12.6 Sb–Sb (2.83 to 2.85 Å) and 5.0 Rb–Sb (3.78 Å) bonds per nm², for the two new faces together.", "The slab is bare and stoichiometric. A learned potential (PET-OMat) chose its cut and starting positions, from which r²SCAN+rVV10 relaxed it, with its middle held. A reconstruction may have been missed.", "The values leave out spin–orbit coupling.", "The remaining notes are on the crystal's structure and ground state.", "Without spin–orbit coupling, a narrow gap in r²SCAN+rVV10 of a compound of Sb, Te, Hg or Tl can be too wide as well as too narrow."], "caution": "Some of these results are doubtful; see the notes after them.", "values": {"surface_energy_J_per_m2": 0.45, "ionisation_energy_eV": 4.58, "electron_affinity_eV": 3.96, "ionisation_energy_hse06_eV": 4.76, "electron_affinity_hse06_eV": 3.88, "work_function_eV": 3.93, "gap_at_face_eV": 0.0, "tensile_surface_stress_averaged_over_directions_N_per_m": 0.0, "outer_atoms_move_out_from_slab_middle_A": {"Sb": -0.14}}, "structure": {"cell": {"a": 13.911, "b": 4.166, "c": 8.592, "beta": 105.25}, "sites": [["Rb", "4i", 0.1637, 0, 0.1993], ["Sb", "4i", 0.0968, 0, 0.6093], ["Sb", "4i", 0.4331, 0, 0.1847]], "relaxed_in": "r²SCAN+rVV10", "starting_structure": "a calculated one from the Materials Project", "slab": {"atoms": 24, "thickness_A": 24.2, "surface_cell": {"a": 4.17, "b": 9.75, "gamma": 77.7}}}, "ground_state": {"method": "r²SCAN+rVV10", "program": "dft", "energy_above_hull_meV_per_atom": 0, "magnetic_order": "none"}, "notes_on_the_results": {"notes": ["Relaxing forms new Sb–Sb bonds of 2.76 Å in place of severed ones.", "It moves Sb atoms by up to 1.8 Å, so the values are of a face that has rearranged, and may no longer end as it was cut.", "The face has states of its own at the Fermi level. Moments or a larger reconstruction could open a gap and lower the energy.", "HSE06 was run on a mesh that is coarse for a slab with no gap, so its band edges are less sure.", "Another cut of this face gives 0.31 J/m²."]}, "run_times": {"this_property": ["The learned potential PET-OMat, first guess at the structure, which DFT may not use (6 atoms): 10 s on 4 vCPUs (AMD EPYC).", "The learned potential PET-OMat, screening and relaxations of candidate slabs, 3 runs (at most 128 atoms): from 18 s (1 face) to 3.1 min (15 faces) on 16 vCPUs, summing to 3.9 min.", "r²SCAN+rVV10 relaxation in a fixed cell, 9 runs (cell with vacuum): from 11 s (12 atoms, 18 k-points, 5 steps) to 2.2 min (24 atoms, 36 k-points, 6 steps) on 16 vCPUs (Intel Xeon), summing to 6.6 min.", "r²SCAN+rVV10 single point, 8 runs: from 12 s (12 atoms, 8 k-points, cell with vacuum) to 24 s (12 atoms, 28 k-points, cell with vacuum) on 4 vCPUs (Intel Xeon), summing to 2.4 min.", "r²SCAN+rVV10 single point, 8 runs: from 23 s (18 atoms, 15 k-points, cell with vacuum) to 1.8 min (24 atoms, 78 k-points, cell with vacuum) on 16 vCPUs (Intel Xeon), summing to 5.3 min.", "r²SCAN+rVV10 single point with band energies, 3 runs (cell with vacuum): from 26 s (18 atoms, 28 k-points, bands at 26 k-points) to 38 s (24 atoms, 21 k-points, bands at 24 k-points) on 16 vCPUs (Intel Xeon), summing to 91 s.", "r²SCAN+rVV10 single point with band energies, 2 runs (6 atoms, bands at 1 k-point): 7 s (96 k-points) and 16 s (80 k-points) on 4 vCPUs (Intel Xeon).", "HSE06 single point with band energies (6 atoms, 80 k-points, bands at 4 k-points): 16 s on 16 vCPUs (Intel Xeon).", "HSE06 single point, 4 runs (cell with vacuum): from 18 s (12 atoms, 8 k-points) to 53 s (18 atoms, 15 k-points) on 16 vCPUs (Intel Xeon), summing to 2.9 min.", "Together these used 5.7 vCPU-hours.", "These runs were for 4 cuts of its faces together."]}}